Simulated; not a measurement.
{"kind": "a ferroelectric domain wall's energy and its barrier to moving", "material": "ZnSe", "phase": "wurtzite (P6₃mc), whose non-polar parent has flat hexagonal layers. That phase is assumed, and needn't be the stable one, nor switch in practice", "condition": "on its own relaxed lattice", "wall": "180° wall on (10-10), the zigzag inversion boundary IDB*", "method": "Plane-wave PAW DFT at 0 K, with no applied field and no zero-point energy, in our DFT code, whose builds are named with the runs below. The main method is r²SCAN+rVV10, on whose forces the structures were relaxed. The periodic cell has 36 sites and two walls, and is 31 Å long. Its first two vectors are the single domain's, and its third was free. The two domains were joined at a plane and relaxed, from 3 starts. The learned potential PET-MAD then relaxed 15 shaken or shifted copies of one wall, and found no other low form that passed our tests. The step is a climbing elastic band of 7 images, on which one wall moves by 3.45 Å to its next like place, everywhere at once. PET-MAD relaxed 4 starting paths, and DFT 1 of them, with steps that the potential proposed. All that was done again in r²SCAN and PBEsol, each from its own relaxed crystal. The values in LDA and HSE06 are single points on the main method's structures, stretched to each one's own lattice, which tend to agree better than separate relaxations would. Our DFT code's energies are on a 3×5×1 k-mesh through Γ, where the relaxations had it shifted, at a cutoff of 450 eV (300 in HSE06). Its search for lower electronic states was on for each of those points, which were closed shells, without spin. A real wall moves far more easily, by small nuclei and with the help of heat.", "numerical_checks": "In a few early wurtzites and PbTiO₃, VASP's wall energies and barriers on the same structures lay within 3% of these. In 19 walls a search three times as wide changed no energy by over 0.1%, and lowered no barrier by over 3.4 mJ/m² (7%). In short cells of 17 wurtzites and PbTiO₃ the RPA's wall energies lay 3 to 14% over r²SCAN's, and its barriers within 9%. In AgI, CuI and CuBr its energies were 25 to 290% higher, and its barriers up to 41%. In nine fluorites its energies lay within 3%, but for the Pbca wall's, which were about 10 mJ/m² (35 to 71%) lower, and its barriers were up to 54% higher. In longer cells GaN's values moved by under 1%, and the energy and barrier of PbTiO₃'s 90° wall by 1.5 and 11%.", "series": ["Domain walls in ZnSe, on its own relaxed lattice, changing the wall", "The 180° wall on (10-10), the zigzag inversion boundary IDB*, in bulk ZnSe that is strained across its polar axis, changing the biaxial strain", "The 180° wall on (10-10), the zigzag inversion boundary IDB*, in crystals of the wurtzite family on their own lattices, changing the crystal"], "lab_check": "No measured barrier or binding energy was found, nor any directly measured wall energy, so those are unchecked. The main method met five of six marks on walls' structure and gap, which were set beforehand. At GaN's (10-10) wall one domain's Ga layers lie 7.5 pm along c from the other's N layers, against a measured 8 ± 1 (7% less), and the wall expands by 4.7 pm, against 0 ± 4, which is the miss (1.7% of the planes' spacing; Labat et al., doi:10.1021/acsnano.5b03857). That plane is lower than (11-20), as is seen. The gap there is unchanged within 0.4%, where luminescence suggests a fall of 0.55% (arXiv:1607.04036). That met its mark only barely, so small changes of a gap shouldn't be trusted. In GaN with 31% Sc, the steps between facing columns are 2% larger for the metals, and 15% smaller for N, than those imaged in a film that its authors modelled at that share (arXiv:2312.08645).", "wall_energy_mJ_per_m2": {"r²SCAN+rVV10": 149.4, "r²SCAN": 134.5, "PBEsol": 134.2, "LDA": 154.1, "HSE06": 123.1}, "barrier_to_one_step_mJ_per_m2": {"r²SCAN+rVV10": 237.4, "r²SCAN": 231.4, "PBEsol": 241.2, "LDA": 260.7, "HSE06": 223.6}, "agreement": "The methods agree on the sign of the wall's energy, and span 20% of the largest value. The methods agree on the sign of the barrier, and span 14% of the largest value.", "frame": "The wall lies in the xy plane, with the domain A above it and B below, and a step moves it upwards, so that B grows. From the non-polar parent, A's cations are shifted against its anions towards +x, and B's towards −x, and at a 90° wall both towards +z as well. A row is a line of atoms along x.", "in_r²SCAN+rVV10": {"single_domain": {"lattice_Å": {"a": 3.981, "c": 6.546}, "change_of_polarisation_as_the_wall_passes_by_Berry_phases_µC_per_cm2": 116.6}, "expansion_across_the_wall_pm": 8, "offset_of_A's_cation_lattice_from_B's_along_x_and_y_pm": [116, 0], "rows_across_the_wall": {"columns": "element, height above the wall (Å), shift along x (Å) from the middle of its three anions in the basal plane and the two along c", "rows": ["Zn -5.7 -0.824", "Zn -4.6 -0.833", "Zn -2.3 -0.810", "Zn -1.1 -0.747", "Zn 1.1 0.747", "Zn 2.3 0.810", "Zn 4.6 0.833", "Zn 5.7 0.824", "Zn 8.0 0.826"]}, "bonds_and_charges": {"about": "An ion's neighbours are the counter-ions within 1.27 times the mean of its three shortest bonds.", "in_a_domain": {"Zn": {"ions_by_number_of_neighbours": {"4": 2}, "shortest_mean_longest_bond_Å": [2.442, 2.444, 2.447], "least_and_most_Bader_charge": [0.84, 0.84]}, "Se": {"least_and_most_Bader_charge": [-0.84, -0.84]}}, "within_2.9_Å_of_the_wall": {"Zn": {"ions_by_number_of_neighbours": {"4": 4}, "shortest_mean_longest_bond_Å": [2.423, 2.441, 2.479], "least_and_most_Bader_charge": [0.84, 0.84]}, "Se": {"least_and_most_Bader_charge": [-0.85, -0.83]}}, "the_same_at_the_top_of_the_step": {"Zn": {"ions_by_number_of_neighbours": {"3": 1, "4": 2}, "shortest_mean_longest_bond_Å": [2.382, 2.423, 2.493], "least_and_most_Bader_charge": [0.84, 0.86]}, "Se": {"least_and_most_Bader_charge": [-0.91, -0.83]}}}, "step": {"wall's_area_in_the_cell_Å2": 26.1, "images'_energies_meV": [0, 83, 292, 385, 242, 385, 291, 83, 0], "share_of_the_step's_dipole_by_formal_charges": [0.0, 0.05, 0.17, 0.29, 0.5, 0.71, 0.83, 0.95, 1.0], "furthest_move": "Zn, by 1.14 Å", "order": "The cell's 2 moving rows go one after another.", "field_that_would_tilt_every_image_below_the_start_to_first_order_MV_per_cm": 27.0}}, "in_r²SCAN": {"lattice_Å": {"a": 4.0, "c": 6.573}, "change_of_polarisation_as_the_wall_passes_by_Berry_phases_µC_per_cm2": 115.3}, "in_PBEsol": {"lattice_Å": {"a": 3.976, "c": 6.534}, "change_of_polarisation_as_the_wall_passes_by_Berry_phases_µC_per_cm2": 116.8}, "beyond_DFT": {"about": "Single points in a shorter cell, of 20 atoms, on the main method's structures and lattice. The RPA is on r²SCAN's orbitals, at 570 eV with a screening cutoff of 400 eV, and its convergence wasn't tested. Our DFT code warned of large_rpa_mesh_correction.", "wall_energy_and_barrier_mJ_per_m2": {"RPA": [150, 234], "r²SCAN": [139, 235]}}, "band_edges": {"about": "On the k-mesh, with the potentials lined up in the middles of the domains.", "r²SCAN+rVV10": {"gap_of_a_single_domain_eV": 1.934, "gap_of_the_cell_with_walls_eV": 1.974, "shifts_of_its_valence_and_conduction_edges_eV": [-0.01, 0.03]}, "HSE06": {"gap_of_a_single_domain_eV": 2.377, "gap_of_the_cell_with_walls_eV": 2.416, "shifts_of_its_valence_and_conduction_edges_eV": [-0.01, 0.03]}}, "structure_in_r²SCAN+rVV10": {"about": "The atoms within 5.5 Å of the plane where the domains were joined, in Å.", "cell": [[6.546, 0.0, 0.0], [0.0, 3.981, 0.0], [0.0, 1.991, 31.199]], "atoms": ["Zn 2.749 0.000 -4.653", "Se 0.305 0.000 -4.608", "Zn -0.510 0.000 -2.297", "Se 3.594 0.000 -2.359", "Zn 2.735 1.991 -1.277", "Se 0.278 1.991 -1.156", "Zn 0.664 1.991 1.292", "Se 3.122 1.991 1.172", "Zn 3.909 3.981 2.314", "Se -0.195 3.981 2.373", "Zn 0.650 3.982 4.667", "Se 3.095 3.982 4.626"]}, "run_times": ["r²SCAN+rVV10 relaxation of the unit cell in our DFT code, with starts or steps proposed by the learned potential PET-MAD, and its Berry phases (4 atoms): 87 s on 8 vCPUs (Intel Xeon).", "r²SCAN+rVV10 relaxations and elastic bands of a clean wall in our DFT code, with starts or steps proposed by the learned potential PET-MAD, 2 runs (20 to 36 atoms): 271 to 418 s each on 16 vCPUs (AMD EPYC, Intel Xeon Platinum 8124M).", "r²SCAN+rVV10 single points in our DFT code, with a search for lower electronic states (36 atoms): 219 s on 16 vCPUs (Intel Xeon).", "LDA relaxation of the unit cell in our DFT code, with starts or steps proposed by the learned potential PET-MAD, and its Berry phases (4 atoms): 85 s on 8 vCPUs (Intel Xeon).", "LDA single points in our DFT code, with a search for lower electronic states (36 atoms): 129 s on 16 vCPUs (Intel Xeon).", "HSE06 relaxation of the unit cell in our DFT code, with starts or steps proposed by the learned potential PET-MAD (4 atoms): 32 s on 8 vCPUs (AMD EPYC).", "HSE06 single points in our DFT code, with a search for lower electronic states (36 atoms): 956 s on 16 vCPUs (Intel Xeon).", "r²SCAN relaxation of the unit cell in our DFT code, with starts or steps proposed by the learned potential PET-MAD, and its Berry phases (4 atoms): 35 s on 8 vCPUs (AMD EPYC).", "r²SCAN relaxations and elastic bands of a clean wall in our DFT code, with starts or steps proposed by the learned potential PET-MAD (36 atoms): 264 s on 16 vCPUs (AMD EPYC).", "r²SCAN single points in our DFT code, with a search for lower electronic states (36 atoms): 35 s on 16 vCPUs (AMD EPYC).", "PBEsol relaxation of the unit cell in our DFT code, with starts or steps proposed by the learned potential PET-MAD, and its Berry phases (4 atoms): 63 s on 8 vCPUs (Intel Xeon).", "PBEsol relaxations and elastic bands of a clean wall in our DFT code, with starts or steps proposed by the learned potential PET-MAD (36 atoms): 516 s on 16 vCPUs (Intel Xeon).", "PBEsol single points in our DFT code, with a search for lower electronic states (36 atoms): 91 s on 16 vCPUs (Intel Xeon).", "single point with r²SCAN, then the RPA, in our DFT code, 3 runs (20 atoms): 41 to 43 s each on one H100."]}